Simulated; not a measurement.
{"formula": "Ho3ONSe2", "space_group": "C2/m", "property": "effective masses", "method": {"name": "r²SCAN without spin–orbit coupling or phonons, as the bare bands' conductivity masses, averaged over each edge's carriers at 300 K", "program": "Our DFT code and BoltzTraP2 26.3.1", "known_error": "We have no test with 4f electrons in the core, and in our tests against HSE06 with spin–orbit coupling, r²SCAN's mean masses were 8% off for the electrons of 12 semiconductors and 13% off for the holes of nine, which were mostly too light."}, "notes": ["A carrier's mass is the harmonic mean over directions.", "The distance to the next band is the least at one k-point, among the states within 0.1 eV of the edge.", "Real 4f levels, which are left out, can lie within the gap, and then take the place of a band edge.", "Coordinates of k are in the reciprocal axes of the conventional cell.", "The remaining notes are on the crystal's structure and ground state.", "Ho is calculated as trivalent, with its 4f electrons held in the core, so their moment and levels are left out. Its PAW file is pslibrary's, regenerated with an added f projector that was set by agreement with VASP.", "The gap in r²SCAN is usually too narrow, but the 4f levels that are left out, above all Pr's and Tb's, can really lie inside a wide gap, and make the real one narrower still."], "caution": "Some of these results are doubtful; see the notes after them.", "structure": {"cell": {"a": 15.401, "b": 3.865, "c": 9.653, "beta": 98.37}, "sites": [["Ho", "4i", 0.0486, 0, 0.2571], ["Ho", "4i", 0.1932, 0, 0.6754], ["Ho", "4i", 0.3935, 0, 0.0567], ["O", "4i", 0.4619, 0, 0.8631], ["N", "4i", 0.0942, 0, 0.8105], ["Se", "4i", 0.2148, 0, 0.1494], ["Se", "4i", 0.3697, 0, 0.5299]], "relaxed_in": "r²SCAN", "starting_structure": "a calculated one, made by putting other elements into a structure from the Materials Project or the Crystallography Open Database and relaxing it with the learned potential PET-OMat"}, "values": {"electron_mass_mₑ": 0.98, "electron_masses_by_direction_mₑ": {"along b": 0.39, "at 21° from [10−1]": 3.4, "at 5° from [101]": 5.3}, "electron_density_of_states_mass_mₑ": 1.8, "effective_density_of_conduction_states_at_300_K_per_cm3": 6.3e+19, "conduction_bottom_at": "zone-boundary point k = (1, 0, 0)", "distance_to_the_next_conduction_band_eV": 0.07, "hole_mass_mₑ": 1.0, "hole_masses_by_direction_mₑ": {"along b": 0.73, "at 17° from a": 0.88, "at 17° from the normal to the ab plane": 2.5}, "hole_density_of_states_mass_mₑ": 2.0, "effective_density_of_valence_states_at_300_K_per_cm3": 6.9e+19, "valence_top_at": "zone-boundary point k = (0, 0, 0.5)", "distance_to_the_next_valence_band_eV": 0.0}, "ground_state": {"method": "r²SCAN", "program": "our DFT code", "energy_above_hull_meV_per_atom": 2, "magnetic_order_without_4f_moments": "none"}, "notes_on_the_results": {"notes": ["HSE06 puts the valence top at zone-boundary point k = (1, 0, 0), so the holes' masses may differ from these."]}, "run_times": {"this_property": ["Our DFT code, r²SCAN single point with band energies, 5 runs (14 atoms, 36 k-points): from 20 s (bands at 64 k-points) to 33 s (bands at 320 k-points) on 16 vCPUs (Intel Xeon), summing to 2.2 min.", "Our DFT code, r²SCAN single point with band energies (14 atoms, 36 k-points, bands at 21 k-points): 28 s on 4 vCPUs (Intel Xeon).", "BoltzTraP2, band interpolation and Boltzmann transport (14 atoms, 6 bands, 587 irreducible k-points): 31 s on 4 vCPUs (AMD EPYC).", "Together these used 39 vCPU-minutes."]}}